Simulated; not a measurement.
{"formula": "C17H14O", "space_group": "P-1", "property": "spin–orbit splittings at the band edges", "method": {"name": "r²SCAN with spin–orbit coupling", "program": "dft", "known_error": "In our tests on 11 semiconductors with no atom heavier than tellurium, r²SCAN's split-off energies were typically 5% under the measured ones (in Carrier and Wei, arXiv:cond-mat/0403409), while its gaps are usually too narrow, and its spin splittings have had only one test against measurement (Sakano et al., arXiv:1205.3005)."}, "notes": ["The bands, and so the gap, were made self-consistent with spin–orbit coupling, with no atom moved.", "The crystal has an inversion, which with time reversal keeps every level twofold, so no band's spins are split.", "Coordinates of k are in the reciprocal axes of the conventional cell."], "caution": "The crystal's structure or ground state is in some doubt; see the notes after the results.", "structure": {"cell": {"a": 7.968, "b": 8.598, "c": 9.276, "alpha": 86.06, "beta": 76.1, "gamma": 71.72}, "sites": [["C", "2i", 0.0424, 0.2442, 0.4067], ["C", "2i", 0.0655, 0.8369, 0.1942], ["C", "2i", 0.0642, 0.8088, 0.3423], ["C", "2i", 0.088, 0.2109, 0.5547], ["C", "2i", 0.0915, 0.1555, 0.8529], ["C", "2i", 0.1309, 0.7565, 0.5819], ["C", "2i", 0.1179, 0.4052, 0.1809], ["C", "2i", 0.1697, 0.2706, 0.2723], ["C", "2i", 0.2085, 0.7898, 0.4248], ["C", "2i", 0.2333, 0.7415, 0.6994], ["C", "2i", 0.2385, 0.4278, 0.0518], ["C", "2i", 0.2432, 0.203, 0.6002], ["C", "2i", 0.2425, 0.1752, 0.7514], ["C", "2i", 0.3452, 0.1599, 0.2318], ["C", "2i", 0.391, 0.5824, 0.6898], ["C", "2i", 0.4109, 0.3151, 0.0104], ["C", "2i", 0.4631, 0.181, 0.1005], ["H", "2i", -0.0159, 0.494, 0.2135], ["H", "2i", 0.095, 0.1358, 0.9692], ["H", "2i", 0.1395, 0.7535, 0.8086], ["H", "2i", 0.1855, 0.851, 0.1166], ["H", "2i", 0.197, 0.5335, -0.017], ["H", "2i", 0.2879, 0.845, 0.6884], ["H", "2i", 0.345, 0.4747, 0.6945], ["H", "2i", 0.3634, 0.2185, 0.5242], ["H", "2i", 0.3627, 0.1709, 0.7883], ["H", "2i", 0.3859, 0.0547, 0.3012], ["H", "2i", 0.458, 0.576, 0.7806], ["H", "2i", 0.4031, 0.9079, 0.9307], ["H", "2i", 0.492, 0.5765, 0.586], ["H", "2i", 0.5036, 0.3313, 0.908], ["O", "2i", 0.3606, 0.8005, 0.3742]], "relaxed_in": "r²SCAN+rVV10", "starting_structure": "a measured one from the Crystallography Open Database"}, "values": {"r²SCAN_gap_without_the_coupling_eV": 1.95, "r²SCAN_gap_with_the_coupling_eV": 1.95, "valence_top_at": "near k = (0.25, 0.21, −0.04)", "conduction_bottom_at": "zone-boundary point k = (0.5, 0.5, 0)", "valence_spin_splitting_meV": 0, "valence_spin_splitting_coefficient_α_eV_Å": 0, "conduction_spin_splitting_meV": 0, "conduction_spin_splitting_coefficient_α_eV_Å": 0}, "ground_state": {"method": "r²SCAN+rVV10", "program": "dft", "energy_above_hull_meV_per_atom": 171, "magnetic_order": "none"}, "notes_on_the_results": {"notes": ["Without the coupling, neither edge is a threefold level that lies clear of the other bands, so no split-off energy is given.", "The remaining notes are on the crystal's structure and ground state.", "Its volume ends 9% smaller than in the measured structure from which it began. The calculation leaves out thermal and zero-point expansion.", "In our tests on crystals of molecules, so narrow a gap in r²SCAN+rVV10 was typically 25 to 40% narrower than HSE06's, which may itself be too narrow."]}, "run_times": {"this_property": ["r²SCAN single point, 2 runs (64 atoms): 11 s (18 k-points) and 38 s (75 k-points) on 16 vCPUs (Intel Xeon).", "r²SCAN single point with band energies, 2 runs (64 atoms, 18 k-points): 23 s (bands at 52 k-points) and 43 s (bands at 108 k-points) on 16 vCPUs (Intel Xeon).", "r²SCAN+SOC single point with band energies (64 atoms, 18 k-points, with a search for the band edges over many further k-points): 34 s on 16 vCPUs (Intel Xeon).", "Together these used 40 vCPU-minutes."]}}